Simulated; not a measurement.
{"formula": "C15H17Cl2NO", "space_group": "Cc", "property": "refractive index and optical absorption", "method": {"name": "r²SCAN+rVV10 by independent particles, moved to HSE06's gap, without excitons, local fields, phonons or spin–orbit coupling", "program": "dft", "known_error": "In our tests on three crystals of molecules or rare-gas atoms the refractive index was 6 to 9% too high, partly because their relaxed cells are denser than the measured ones."}, "notes": ["The onsets rest on HSE06's gap, which is too narrow in such crystals, and leave out excitons, which lower a real edge and so take back much of that error, or reverse it. In our two tests, that gap lay 0.3 and 0.4 eV above the measured edge of absorption.", "The remaining notes are on the crystal's structure and ground state.", "In a crystal of molecules, the gap in r²SCAN+rVV10 was typically 35 to 45% narrower than by G₀W₀ in our tests."], "values": {"refractive_index_at_long_wavelengths": 1.71, "electronic_permittivity": 2.94, "refractive_index_at_589_nm": 1.74, "refractive_index_at_589_nm_by_polarisation": {"along b": 1.7, "at 16° from c": 1.73, "at 14° from a": 1.79}, "birefringence_at_long_wavelengths": 0.08, "birefringence_at_589_nm": 0.087, "abbe_number": 36, "onset_of_direct_absorption_at_1_per_μm_eV": 4.61, "onset_above_band_gap_eV": 0.07, "onset_of_direct_absorption_at_10_per_μm_eV": 5.37, "direct_absorption_at_589_nm_per_μm": 0, "efficiency_of_an_ideal_solar_cell_0.5_μm_thick_by_direct_absorption_percent": 0.0}, "structure": {"cell": {"a": 15.398, "b": 13.249, "c": 6.534, "beta": 92}, "sites": [["C", "4a", 0, 0.0715, 0], ["C", "4a", -0.0007, 0.3663, 0.4708], ["C", "4a", 0.0551, 0.1901, 0.2544], ["C", "4a", 0.0672, 0.13, 0.0826], ["C", "4a", 0.0957, 0.354, 0.438], ["C", "4a", 0.1263, 0.2568, 0.3393], ["C", "4a", 0.1368, 0.3579, 0.2334], ["C", "4a", 0.1867, 0.1594, 0.6218], ["C", "4a", 0.2542, 0.1506, 0.2979], ["C", "4a", 0.2727, 0.1279, 0.7231], ["C", "4a", 0.3391, 0.1225, 0.4077], ["C", "4a", 0.4064, 0.3664, 0.7595], ["C", "4a", 0.4193, 0.4264, 0.5888], ["C", "4a", 0.4605, 0.2371, 0.0204], ["C", "4a", 0.4738, 0.3079, 0.8445], ["H", "4a", 0.0103, 0.0255, 0.866], ["H", "4a", 0.1293, 0.1306, 0.0099], ["H", "4a", 0.1392, 0.3812, 0.5601], ["H", "4a", 0.1454, 0.0921, 0.5941], ["H", "4a", 0.1525, 0.2103, 0.7235], ["H", "4a", 0.2201, 0.0804, 0.2534], ["H", "4a", 0.2629, 0.0823, 0.8597], ["H", "4a", 0.2667, 0.1934, 0.159], ["H", "4a", 0.3099, 0.1958, 0.7659], ["H", "4a", 0.3431, 0.3646, 0.8275], ["H", "4a", 0.3767, 0.0723, 0.3124], ["H", "4a", 0.3661, 0.4709, 0.524], ["H", "4a", 0.3769, 0.1907, 0.446], ["H", "4a", 0.3913, 0.2311, 0.0496], ["H", "4a", 0.4659, 0.1026, 0.8342], ["H", "4a", 0.4918, 0.2665, 0.1616], ["H", "4a", 0.4901, 0.08, 0.0949], ["O", "4a", 0.3226, 0.0677, 0.5903], ["N", "4a", 0.2034, 0.2132, 0.4324], ["Cl", "4a", 0.0732, 0.3838, 0.0096], ["Cl", "4a", 0.241, 0.4115, 0.2196]], "relaxed_in": "r²SCAN+rVV10", "starting_structure": "a measured one from the Crystallography Open Database"}, "ground_state": {"method": "r²SCAN+rVV10", "program": "dft", "energy_above_hull_meV_per_atom": 247, "magnetic_order": "none"}, "notes_on_the_results": {"notes": ["Every transition is moved up by 1.04 eV, which makes the least direct gap 4.54 eV, as in HSE06. That is also its band gap, to within 0.02 eV.", "The transition across r²SCAN+rVV10's least direct gap, at Γ, is weak: its Kane energy 2|p|²/m is 0.08 eV, as a mean over polarisations. The first transition at that point whose mean Kane energy is 1 eV or more lies 1.01 eV higher.", "Some polarisation reaches 1 per μm at 4.56 eV, and at 5.04 eV all of them do, a spread of 0.49 eV. The first polarisation lies at 36° from c and the last at 10° from c, 46° apart.", "Up to 12 eV, the mean ε₂, smoothed by 0.1 eV, has peaks of 2.6 at 6.2 eV and 2.8 at 11.4 eV.", "The remaining notes are on the crystal's structure and ground state.", "Its volume ends 5% smaller than in the measured structure from which it began. The calculation leaves out thermal and zero-point expansion."]}, "run_times": {"this_property": ["HSE06 single point with band energies (72 atoms, 8 k-points, bands at 2 k-points): 71 s on 16 vCPUs (Intel Xeon).", "r²SCAN+rVV10 single point with independent-particle optics (72 atoms, 30 k-points, 15-point k-mesh for the optics, 269 bands, k·p interpolation between the k-points): 87 s on 16 vCPUs (Intel Xeon).", "r²SCAN+rVV10 single point with independent-particle optics (72 atoms, 30 k-points, 1 k-point for the optics, 106 empty bands): 68 s on 16 vCPUs (Intel Xeon).", "Together these used 60 vCPU-minutes."]}}